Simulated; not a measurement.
{"material": "amorphous Si₉₁B₉ oxynitride with 55% N", "family": "silicate glasses and oxynitrides", "design": {"base": "Si", "second": "B", "second_percent": 9, "third": null, "third_percent": 0, "fourth": null, "fourth_percent": 0, "nitrogen": 55}, "nominal_atomic_percent": {"B": 3.55, "N": 33.29, "O": 27.24, "Si": 35.92}, "method": "One cell of this glass, which learned potentials quenched from the melt and DFT then relaxed. One cell's values scatter about the glass's. Springs kept the hot anions from pairing. So fast a quench leaves more disorder than a real glass has, and the composition may really crystallise or unmix. VASP then calculated the cells in r²SCAN+rVV10 at one k-point, without spin. A cell counts as relaxed if no force is over 0.15 eV/Å. A learned potential proposes how the ions follow a strain or a field, and directions in which it slides are pinned. That can leave one cell's modulus a fifth too high. The moduli are Voigt's averages, an upper bound. Neighbours are counted within 1.32 times the cation's usual distance to its three nearest anions, and their means are over the cations. The mean bond length averages each kind of bond's median. The formation energy is from the elements' crystals and molecules, whose runs had their own cutoff and k-meshes, with no correction. The electrons' responses are plain r²SCAN's. The spectrum is of independent electrons on a finer mesh, with the empty bands raised by HSE06's shift. Tauc's line is fitted where α is 30,000 to 200,000 per cm, and no gap is given where it ends well below the cells' lowest transitions. The index is at 633 nm, from ε∞ in a finite field, with that spectrum's dispersion.", "check_against_measurements": {"summary": "Against measurements on dense films and bulk glasses of oxides and oxynitrides, this method's mean error, and its root-mean-square error in a change, were: density 1% low and 5% (45 cases); Young's modulus 18% low and 21% (29 cases); index 1% high and 3% (34 cases); dielectric constant κ 3% low and 37% (76 cases); Tauc gap 13% low and 23% (31 cases, and 1 with no value). Over amorphous materials of all sorts, they were 1% high and 2% for 50 bond lengths, and 1% high and 13% for 53 coordination numbers. No formation energy or thermal conductivity was compared.", "properties": {"density": {"bar": "met", "least_change_taken_as_resolved": "12%"}, "Young's modulus": {"bar": "missed, with an error in a change of 21% (23% among films), against a bar of 11% and 64% for predicting no change", "least_change_taken_as_resolved": "26%"}, "refractive index": {"bar": "missed, with an error in a change of 4.1% among films, against a bar of 3.5% and 19% for predicting no change", "least_change_taken_as_resolved": "7%"}, "dielectric constant κ": {"bar": "missed, with an error in a change of 37% (45% among films), against a bar of 15% and 90% for predicting no change", "least_change_taken_as_resolved": "57%"}, "Tauc gap": {"bar": "missed, with an error in a change of 23%, against a bar of 9% and 39% for predicting no change", "least_change_taken_as_resolved": "26%"}, "mean bond length": {"bar": "missed, with an error in a change of 2.7% among films, against a bar of 2% and 22% for predicting no change", "least_change_taken_as_resolved": "4%"}, "mean coordination number": {"bar": "missed, with an error in a change of 13% (15% among films), against a bar of 10% and 69% for predicting no change", "least_change_taken_as_resolved": "17%"}}}, "caution": "Some of these results are doubtful; see the notes after them.", "atoms_in_the_cell": {"B": 4, "N": 34, "O": 27, "Si": 36}, "density_g_per_cm3": 2.87, "youngs_modulus_gpa": 189.067, "mean_coordination": 3.925, "mean_bond_length_angstrom": 1.683, "formation_energy_ev_per_atom": -1.796, "static_dielectric_constant": 6.668, "refractive_index": 1.824, "tauc_gap_ev": 5.321, "bulk_modulus_gpa": 132.032, "shear_modulus_gpa": 74.947, "electronic_dielectric_constant": 3.259, "hse06_gap_between_levels_at_gamma_ev": 5.246, "failures": [], "structure_from_the_learned_potential": {"cubic_cell_side_angstrom": 10.441, "positions_angstrom": {"B": [[7.828, 8.757, 4.675], [4.697, 7.792, 5.56], [0.287, 1.89, 5.839], [4.495, 8.451, 10.03]], "N": [[4.731, 8.131, 6.967], [5.075, 2.713, 8.342], [8.31, 7.392, 4.57], [3.235, 8.671, 9.339], [9.25, 3.811, 0.051], [3.838, 1.153, 0.202], [2.179, 9.11, 6.564], [9.094, 0.837, 9.974], [4.795, 5.498, 8.036], [0.104, 8.481, 10.412], [1.032, 10.164, 8.905], [7.646, 1.105, 7.553], [7.212, 3.818, 8.789], [8.404, 9.149, 8.787], [3.82, 0.462, 7.689], [7.261, 6.84, 7.327], [6.064, 0.482, 9.667], [7.685, 2.558, 3.749], [10.418, 3.127, 3.479], [8.839, 6.557, 9.711], [7.896, 8.783, 0.983], [9.932, 8.508, 2.614], [1.432, 1.203, 6.412], [0.972, 2.165, 0.847], [1.92, 9.865, 1.238], [2.537, 1.901, 2.721], [0.273, 3.283, 6.059], [5.679, 7.742, 9.531], [3.641, 0.358, 4.85], [0.185, 4.998, 8.226], [9.696, 7.158, 7.024], [4.894, 9.028, 0.891], [9.527, 1.236, 5.223], [5.829, 4.666, 0.228]], "O": [[2.532, 3.881, 7.566], [8.823, 6.435, 1.767], [6.703, 3.142, 6.216], [9.909, 9.963, 6.937], [7.122, 2.747, 1.2], [6.289, 4.724, 4.27], [4.392, 5.395, 2.897], [1.81, 7.281, 2.11], [7.544, 9.463, 3.552], [0.821, 5.74, 0.228], [0.861, 5.585, 5.648], [10.191, 5.671, 3.627], [0.429, 2.455, 8.702], [2.28, 6.477, 7.461], [1.553, 9.307, 3.878], [1.879, 4.531, 2.233], [3.532, 2.661, 5.386], [9.173, 0.712, 2.47], [3.744, 8.138, 4.656], [5.077, 2.488, 3.268], [3.782, 5.248, 5.526], [5.606, 6.926, 5.027], [6.144, 0.63, 2.034], [8.604, 4.843, 5.429], [3.494, 5.931, 0.639], [6.061, 6.805, 1.655], [7.692, 9.474, 5.833]], "Si": [[9.18, 7.587, 0.637], [9.872, 9.798, 9.493], [4.929, 5.562, 4.414], [8.547, 7.501, 8.302], [3.34, 5.244, 7.111], [1.733, 9.156, 10.097], [3.165, 1.299, 6.254], [9.327, 6.944, 3.234], [2.358, 1.111, 1.174], [3.728, 1.845, 3.938], [2.745, 9.368, 4.931], [0.68, 6.213, 7.125], [6.335, 8.082, 0.711], [0.897, 3.581, 7.64], [1.028, 10.199, 7.206], [7.476, 3.845, 0.052], [6.5, 2.142, 2.565], [1.998, 5.862, 1.326], [8.607, 9.613, 2.347], [7.349, 3.763, 4.917], [5.659, 7.022, 7.946], [9.973, 5.229, 9.773], [3.51, 9.141, 7.663], [7.65, 0.259, 9.072], [10.412, 4.471, 4.786], [5.505, 4.273, 9.008], [1.255, 3.034, 2.342], [8.61, 0.291, 6.334], [4.949, 5.645, 1.362], [6.755, 2.574, 7.708], [10.106, 2.288, 10.151], [8.386, 6.52, 6.045], [4.576, 1.256, 9.024], [5.247, 0.234, 0.735], [1.206, 8.773, 2.399], [9.252, 1.865, 3.664]]}}, "structure_relaxed_by_dft": {"cubic_cell_side_angstrom": 10.432, "positions_angstrom": {"B": [[7.817, 8.741, 4.671], [4.704, 7.793, 5.554], [0.293, 1.887, 5.837], [4.486, 8.434, 10.029]], "N": [[4.737, 8.127, 6.962], [5.06, 2.716, 8.331], [8.305, 7.378, 4.563], [3.23, 8.656, 9.335], [9.241, 3.809, 0.036], [3.828, 1.152, 0.206], [2.178, 9.104, 6.564], [9.087, 0.847, 9.945], [4.793, 5.495, 8.028], [0.103, 8.469, 10.38], [1.041, 10.168, 8.908], [7.623, 1.108, 7.539], [7.202, 3.814, 8.78], [8.393, 9.145, 8.786], [3.826, 0.459, 7.686], [7.257, 6.831, 7.321], [6.053, 0.488, 9.667], [7.675, 2.547, 3.748], [10.405, 3.121, 3.481], [8.833, 6.554, 9.695], [7.884, 8.771, 0.984], [9.924, 8.492, 2.604], [1.437, 1.211, 6.42], [0.963, 2.152, 0.857], [1.916, 9.849, 1.249], [2.53, 1.896, 2.727], [0.263, 3.277, 6.059], [5.675, 7.732, 9.528], [3.643, 0.358, 4.85], [0.186, 5.0, 8.207], [9.694, 7.157, 7.009], [4.883, 9.02, 0.897], [9.518, 1.227, 5.221], [5.827, 4.662, 0.23]], "O": [[2.539, 3.883, 7.567], [8.818, 6.419, 1.757], [6.666, 3.168, 6.202], [9.905, 9.966, 6.951], [7.125, 2.744, 1.204], [6.29, 4.728, 4.227], [4.37, 5.403, 2.89], [1.807, 7.269, 2.112], [7.537, 9.454, 3.551], [0.814, 5.738, 0.23], [0.888, 5.566, 5.635], [10.184, 5.66, 3.628], [0.45, 2.459, 8.705], [2.284, 6.483, 7.447], [1.546, 9.307, 3.885], [1.878, 4.521, 2.232], [3.527, 2.665, 5.383], [9.167, 0.707, 2.465], [3.741, 8.127, 4.653], [5.068, 2.484, 3.262], [3.795, 5.25, 5.52], [5.617, 6.928, 5.015], [6.141, 0.624, 2.035], [8.586, 4.837, 5.429], [3.486, 5.915, 0.625], [6.056, 6.794, 1.662], [7.686, 9.457, 5.834]], "Si": [[9.173, 7.581, 0.628], [9.867, 9.797, 9.472], [4.931, 5.569, 4.4], [8.544, 7.5, 8.289], [3.343, 5.247, 7.103], [1.733, 9.149, 10.096], [3.167, 1.302, 6.261], [9.319, 6.928, 3.226], [2.35, 1.104, 1.181], [3.725, 1.841, 3.94], [2.744, 9.359, 4.932], [0.687, 6.213, 7.102], [6.325, 8.075, 0.718], [0.904, 3.579, 7.631], [1.036, 10.199, 7.213], [7.47, 3.842, 0.05], [6.494, 2.138, 2.563], [1.995, 5.852, 1.325], [8.594, 9.6, 2.339], [7.333, 3.763, 4.9], [5.657, 7.019, 7.945], [9.966, 5.229, 9.753], [3.512, 9.132, 7.662], [7.638, 0.265, 9.064], [10.41, 4.46, 4.782], [5.495, 4.27, 9.002], [1.25, 3.026, 2.345], [8.599, 0.286, 6.333], [4.942, 5.636, 1.357], [6.743, 2.581, 7.688], [10.098, 2.29, 10.144], [8.379, 6.512, 6.038], [4.569, 1.262, 9.021], [5.235, 0.229, 0.741], [1.206, 8.762, 2.41], [9.242, 1.854, 3.665]]}}, "notes_on_the_results": {"known_limit": "Over the 6 cells of amorphous Si₉₁B₉ oxynitride with 55% N, 2 of the 21 B atoms have only two neighbours. The learned potential's fast quench often leaves such atoms, so boron's coordination here, and the properties that depend on it, needn't be a real glass's."}, "run_times": ["melt and quench on the learned potential PET-MAD-S 1.6 (with VASP's single points, to correct its pressure), 6 runs (99 to 104 atoms): 5,808 to 7,822 s each on 4 vCPUs (AMD EPYC).", "r²SCAN+rVV10 relaxation in VASP, 6 runs (99 to 104 atoms): 171 to 555 s each on 16 vCPUs (AMD EPYC, Intel Xeon).", "r²SCAN response to a field in VASP, 4 runs (99 to 104 atoms): 527 to 1,123 s each on 16 vCPUs (AMD EPYC, Intel Xeon).", "r²SCAN+rVV10 force constants in VASP, 4 runs (99 to 104 atoms): 421 to 791 s each on 16 vCPUs (AMD EPYC, Intel Xeon).", "r²SCAN+rVV10 elastic constants in VASP, 6 runs (99 to 104 atoms): 605 to 997 s each on 16 vCPUs (AMD EPYC, Intel Xeon).", "HSE06 levels in VASP, 4 runs (99 to 104 atoms): 70 to 136 s each on 16 vCPUs (AMD EPYC, Intel Xeon).", "r²SCAN optical spectrum in VASP, 4 runs (99 to 104 atoms): 287 to 577 s each on 16 vCPUs (AMD EPYC, Intel Xeon).", "r²SCAN response to a field in VASP (again, by damped steps, as the Born charges had missed their sum rule), 2 runs (99 to 104 atoms): 835 to 1,948 s each on 16 vCPUs (AMD EPYC, Intel Xeon)."]}